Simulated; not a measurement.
{"conductor": "NiSi (MnP type)", "space_group": "Pnma", "grain_boundary": "asymmetric 66° boundary (3 -2 5)/(-4 -1 5)", "series": ["Asymmetric high-angle grain boundaries in NiSi (MnP type)"], "method_of_the_energies": "Plane-wave PAW DFT in our DFT code, at 0 K, without vibrations or spin–orbit coupling. The periodic cell has 296 atoms, and two boundaries about 15 Å apart, which an inversion makes alike. r²SCAN relaxed its atoms (to 0.015 eV/Å, on a coarser mesh, and without the program's test for saddles) and its third vector. The energies are single points on a mesh of 18 k-points in the whole zone, in a single layer along the normal, with a Gaussian smearing of 0.15 eV extrapolated to none, and with the search for lower electronic states on. Those in PBEsol and RPBE are on r²SCAN's structures, scaled evenly to each method's own bulk volume. The plane waves fade out smoothly around 480 eV in r²SCAN, 450 eV in PBEsol and 450 eV in RPBE. The boundary's energy is the excess over the perfect crystal, on the same k-points in the plane, so that much of their error cancels.", "method_of_the_resistance": "Landauer transmission at zero bias between two semi-infinite perfect crystals, from plane-wave PAW DFT in our DFT code, in r²SCAN, PBEsol and LAK (the meta-GGA of Lebeda, Aschebrock and Kümmel), all on one structure. The junction's potential comes from a slab of 446 atoms, with about 15 Å or more of each crystal, k-points that span 38 Å or more, a Gaussian smearing of 0.1 eV and no search for lower electronic states. Each crystal's potential comes from a bulk run of its own. The plane waves fade out smoothly around 480 eV in r²SCAN, 360 eV in PBEsol and 570 eV in LAK. The conductance per area, G, is averaged over the electrons' energies at 300 K, with the atoms at rest, and is summed over 50 inequivalent k-points in r²SCAN, on a fixed mesh of 12×8. With G₁ and G₂ the perfect crystals' ballistic conductances, the specific resistance is 1/G − (1/G₁ + 1/G₂)/2, a formula that takes the arriving electrons' directions to be randomised. 1 fΩ m² is 10⁻¹⁵ Ω m². The junction is one boundary of the periodic cell, cut midway to the next on each side, and not relaxed again. The program's second, refined self-consistent run was left out.", "structure_found_by": "Learned potentials only proposed the structures. 4 independent searches, and one more from their best, made 7,693 trials on the learned PET-MAD-XS, many with annealing, that varied the grains' slide and the boundary's number of atoms, and exchanged unlike atoms, at the crystal's own composition. The learned PET-MAD ranked the best, and another learned potential annealed the lowest again, which led to this form. r²SCAN relaxed 21 candidates, and this is the lowest that ended soundly, as the relaxation's mesh ranked them. No larger repeat was tried, and the search kept the boundary to a layer about 10 Å thick.", "tests": "These tests began from our usual meshes, which have a single layer of k-points along the normal. We tested one randomly drawn high-angle boundary in each of nine conductors, in r²SCAN. Grains about 1.7 times as thick changed the energy by at most 3%. Outside MoSi2, they changed the resistance by 4% in Cu and by under 2% in the rest. In six, 18 Å of each crystal in place of 11, and a finer sum over k-points, each changed the resistance by under 1%. MoSi2's changed by 7% with a longer slab and by 2% with a finer sum. Searches twice as long, from other seeds, changed the energy by at most 1.9% for eight boundaries in elemental metals and eight in compounds, but two of their resistances by 5 and 9%. For one boundary each in CoAl, RhAl, IrAl, NiSi and NiSi2, 22 Å of each crystal in place of 15 changed the resistance by at most 0.4%, though a crystal's potential had strayed by up to 0.5 eV. On 15 ordered grain boundaries in 11 conductors, 25 Å of each crystal in the slab changed the resistance by at most 0.5%. As a second code, SIESTA with TBtrans repeated 21 of our smaller general boundaries and faults in PBEsol, on the same structures and by the same formula. Of those, 9 had guests, and all were drawn at random. Our DFT code's whole resistance differed from SIESTA's by a median 0.9%, and by at most 19%.", "lab_check": "We found no usable measurement of the resistance of a boundary or fault in such a compound. On elemental metals' clean boundaries this method missed its lab check, as in earlier studies, since real polycrystals resisted up to several times as much. These energies haven't been compared with measurements.", "geometry": {"chosen": "At random, from the boundaries with unlike planes on the two sides that fit a small periodic cell, are turned by over 15° and lie over 10° from a symmetric one. It stands for a general boundary, but isn't a draw from a real film's.", "lower grain": {"plane": "(3 -2 5)", "along_x": "[1 -1 -1]"}, "upper grain": {"plane": "(-4 -1 5)", "along_x": "[-1 -1 -1]"}, "disorientation_deg": 66, "that_smallest_equivalent_rotation's_axis_from_the_boundary's_normal_deg": 43, "largest_strain_of_either_grain_in_the_plane_percent": 0.01, "r²SCAN_lattice_constants_A": [5.111, 3.345, 5.569]}, "doubts": ["Some of these results are doubtful; see the notes after them."], "energy_J_m2": {"r²SCAN": 1.07, "PBEsol": 1.1, "RPBE": 0.95}, "resistance": {"r²SCAN": {"specific_resistance_fOhm_m2": 1.91, "conductance_per_fOhm_m2": 0.2815, "perfect_crystal's_ballistic_conductance_per_fOhm_m2": {"lower grain": 0.599, "upper grain": 0.615}, "percent_of_channels_reflected": {"lower grain": 53.0, "upper grain": 54.2}, "percent_that_must_reflect_for_want_of_a_channel_at_the_same_wavevector_of_this_cell": {"lower grain": 8.0, "upper grain": 10.0}, "change_in_the_resistance_on_every_other_k_point_percent": -0.3}, "PBEsol": {"specific_resistance_fOhm_m2": 1.81, "conductance_per_fOhm_m2": 0.2913, "perfect_crystal's_ballistic_conductance_per_fOhm_m2": {"lower grain": 0.606, "upper grain": 0.624}, "percent_of_channels_reflected": {"lower grain": 51.9, "upper grain": 53.4}, "percent_that_must_reflect_for_want_of_a_channel_at_the_same_wavevector_of_this_cell": {"lower grain": 7.0, "upper grain": 9.0}, "change_in_the_resistance_on_every_other_k_point_percent": -0.3}, "LAK": {"specific_resistance_fOhm_m2": 1.99, "conductance_per_fOhm_m2": 0.2738, "perfect_crystal's_ballistic_conductance_per_fOhm_m2": {"lower grain": 0.596, "upper grain": 0.608}, "percent_of_channels_reflected": {"lower grain": 54.0, "upper grain": 55.0}, "percent_that_must_reflect_for_want_of_a_channel_at_the_same_wavevector_of_this_cell": {"lower grain": 8.0, "upper grain": 10.0}, "change_in_the_resistance_on_every_other_k_point_percent": 0.0}}, "its_range_across_methods_as_percent_of_their_mean": 9.6, "resistivity_that_one_such_boundary_across_a_line_every_10_nm_would_add_uOhm_cm": {"r²SCAN": 19.1, "PBEsol": 18.1, "LAK": 19.9}, "resistance_over_that_of_a_wall_that_scatters_every_electron_at_random": {"r²SCAN": 1.2, "PBEsol": 1.1, "LAK": 1.2}, "copper_by_the_same_methods": {"of": "the mean of six asymmetric high-angle grain boundaries", "specific_resistance_fOhm_m2": {"r²SCAN": 0.185, "PBEsol": 0.184, "LAK": 0.19}, "this_one's_over_that": {"r²SCAN": 10, "PBEsol": 9.8, "LAK": 10}}, "another_form_of_this_boundary": {"about": "In r²SCAN, the highest form on which one of the searches ended, as the relaxation's mesh ranked them.", "energy_J_m2": 1.14, "specific_resistance_fOhm_m2": 1.82}, "the_boundary": {"about": "In r²SCAN, against the perfect crystal with as many atoms. An atom is disturbed if its dozen or so nearest neighbours lie, as a root mean square, over 0.23 Å from their places on either side, where one of the wrong element counts as missing.", "repeat's_area_A2": 116.9, "excess_volume_A3_per_A2": 0.16, "disturbed_atoms_per_nm2": 50.5, "thickness_of_their_layer_A": 7.4, "change_in_pairs_within_2.52_A_per_nm2": {"Si–Si": 4.3, "Si–Ni": -11.1, "Ni–Ni": 4.3}, "shortest_distances_A": {"Si–Si": {"here": 2.38, "in_the_bulk": 2.65}, "Si–Ni": {"here": 2.2, "in_the_bulk": 2.26}, "Ni–Ni": {"here": 2.5, "in_the_bulk": 2.64}}, "roomiest_hole's_distance_to_its_atoms_A": {"here": 2.19, "in_the_bulk": 1.93}}, "structure": {"repeat_in_the_plane_A": [[8.2657, 0.0, 0.0], [2.2569, 14.1438, 0.0]], "lower_crystal": {"fills_the_heights_below_A": -0.187, "vectors_A": [[-8.2657, 0.0, 0.0], [-2.2569, -14.1438, 0.0], [1.8055, 5.7774, 0.8143]], "atoms_A": [["Ni", 7.468, 4.968, -0.026], ["Ni", 10.199, 7.508, -1.693], ["Ni", 11.32, 9.176, 0.026], ["Ni", 8.59, 6.636, 1.693], ["Si", 10.281, 5.151, -2.074], ["Si", 8.178, 7.199, -0.505], ["Si", 8.507, 8.993, 2.074], ["Si", 10.61, 6.945, 0.505]]}, "atoms_between_A": [["Ni", 3.294, 4.916, -0.063], ["Ni", 3.049, 9.183, 0.0], ["Ni", 7.473, 4.961, 0.0], ["Ni", 7.229, 9.228, 0.063], ["Si", 9.99, 12.975, 0.313], ["Si", 5.17, 8.342, 0.366], ["Si", 7.135, 11.593, 0.436], ["Si", 2.351, 6.948, 0.505], ["Ni", 5.088, 10.71, 0.723], ["Ni", 9.265, 10.757, 0.76], ["Ni", 2.607, 0.814, 0.836], ["Ni", 6.777, 0.848, 0.886], ["Si", 1.275, 4.605, 1.132], ["Si", 6.976, 14.103, 1.204], ["Si", 6.698, 3.198, 1.277], ["Si", 4.16, 12.735, 1.32], ["Ni", 4.652, 2.293, 1.62], ["Ni", 0.55, 2.361, 1.621], ["Ni", 4.405, 6.587, 1.654], ["Ni", 8.589, 6.632, 1.685], ["Si", 3.063, 10.411, 1.873], ["Si", 6.519, 5.748, 1.999], ["Si", 8.508, 8.992, 2.057], ["Si", 3.7, 4.339, 2.135], ["Ni", 6.431, 8.097, 2.379], ["Ni", 2.36, 8.167, 2.412], ["Ni", 6.219, 12.377, 2.517], ["Ni", 2.144, 12.411, 2.519], ["Si", 2.629, 2.024, 2.764], ["Si", 8.349, 11.552, 2.787], ["Si", 8.007, 0.624, 2.898], ["Si", 5.484, 10.124, 2.913], ["Ni", 4.144, 13.96, 3.21], ["Ni", 8.21, 13.907, 3.271], ["Ni", 5.741, 3.985, 3.291], ["Ni", 1.669, 4.036, 3.31], ["Si", 4.4, 7.785, 3.593], ["Si", 7.863, 3.147, 3.64], ["Si", 1.605, 6.395, 3.666], ["Si", 5.014, 1.794, 3.902], ["Ni", 7.792, 5.519, 3.975], ["Ni", 7.555, 9.775, 4.01], ["Ni", 3.446, 9.864, 4.043], ["Ni", 3.716, 5.538, 4.06], ["Si", 9.678, 8.937, 4.475], ["Si", 6.17, 13.536, 4.519], ["Si", 3.486, 12.178, 4.549], ["Si", 6.841, 7.549, 4.577], ["Ni", 9.656, 11.304, 4.794], ["Ni", 5.556, 11.235, 4.875], ["Ni", 2.954, 1.473, 4.969], ["Ni", 7.08, 1.417, 4.974], ["Si", 5.772, 5.175, 5.174], ["Si", 0.883, 0.525, 5.194], ["Si", 2.876, 3.808, 5.333], ["Si", 8.739, 13.342, 5.471], ["Ni", 0.802, 2.889, 5.591], ["Ni", 8.911, 7.119, 5.665], ["Ni", 4.865, 7.182, 5.802], ["Si", 7.657, 11.058, 5.837], ["Ni", 5.058, 2.958, 5.906], ["Si", 4.518, 9.481, 6.011], ["Si", 2.789, 6.322, 6.049], ["Si", 8.179, 4.881, 6.148], ["Ni", 6.689, 8.869, 6.403], ["Ni", 2.582, 12.905, 6.587], ["Ni", 2.536, 8.566, 6.603], ["Ni", 6.73, 13.055, 6.755], ["Si", 2.538, 0.23, 6.939], ["Si", 7.218, 2.626, 7.028], ["Si", 9.961, 10.735, 7.064], ["Ni", 2.764, 2.569, 7.27], ["Ni", 6.172, 4.832, 7.364], ["Ni", 6.721, 0.346, 7.417], ["Si", 5.708, 11.093, 7.461], ["Si", 8.583, 8.238, 7.54], ["Si", 4.712, 1.231, 7.563], ["Si", 2.049, 4.815, 7.781], ["Si", 6.124, 7.129, 7.918], ["Ni", 7.858, 10.431, 7.973], ["Ni", 3.67, 10.319, 7.975], ["Ni", 4.062, 6.094, 8.046], ["Ni", 8.262, 6.035, 8.06], ["Si", 4.41, 3.781, 8.167], ["Si", 8.751, 12.517, 8.427], ["Ni", 4.63, 12.871, 8.55], ["Si", 2.622, 13.974, 8.647], ["Si", 3.624, 8.158, 8.86], ["Ni", 5.751, 9.189, 9.006], ["Ni", 1.605, 9.241, 9.019], ["Si", 7.397, 4.159, 9.128], ["Ni", 7.908, 1.904, 9.198], ["Si", 1.721, 2.792, 9.357], ["Ni", 3.821, 1.966, 9.475], ["Ni", 2.538, 11.868, 9.69], ["Ni", 6.817, 11.857, 9.743], ["Si", 4.67, 11.014, 9.889], ["Si", 8.767, 7.262, 9.938], ["Ni", 1.151, 4.952, 10.056], ["Si", 7.746, 9.625, 10.085], ["Ni", 5.284, 4.73, 10.09], ["Si", 3.283, 5.864, 10.171], ["Si", 5.959, 13.883, 10.306], ["Ni", 5.825, 0.605, 10.357], ["Ni", 1.668, 0.655, 10.403], ["Si", 8.849, 12.508, 10.806], ["Ni", 2.552, 7.903, 11.002], ["Si", 1.795, 10.187, 11.022], ["Ni", 6.765, 7.856, 11.082], ["Si", 4.711, 8.787, 11.131], ["Si", 5.165, 2.698, 11.15], ["Ni", 3.068, 3.698, 11.215], ["Ni", 7.277, 3.597, 11.277], ["Si", 7.905, 1.309, 11.389], ["Si", 3.038, 13.041, 11.613], ["Si", 6.566, 5.678, 11.936], ["Si", 5.966, 11.717, 11.949], ["Ni", 3.838, 10.808, 11.974], ["Ni", 8.019, 10.772, 12.026], ["Ni", 4.53, 6.638, 12.076], ["Ni", 8.703, 6.607, 12.147], ["Si", 1.079, 4.326, 12.261], ["Si", 2.138, 1.88, 12.291], ["Si", 4.971, 0.485, 12.555], ["Ni", 5.115, 13.746, 12.566], ["Ni", 9.306, 13.729, 12.647], ["Si", 7.943, 8.626, 12.961], ["Ni", 5.887, 9.589, 13.05], ["Ni", 1.812, 9.536, 13.137], ["Si", 3.554, 4.839, 13.158], ["Si", 2.508, 7.27, 13.169], ["Ni", 4.211, 2.534, 13.296], ["Ni", 8.382, 2.504, 13.343], ["Si", 6.327, 3.462, 13.438], ["Ni", 7.225, 12.536, 13.77], ["Si", 9.28, 11.594, 13.82], ["Ni", 3.125, 12.479, 13.823], ["Si", 4.93, 7.782, 14.088], ["Si", 3.88, 10.205, 14.128], ["Ni", 5.618, 5.525, 14.177], ["Ni", 1.532, 5.486, 14.236], ["Si", 7.739, 6.429, 14.305], ["Ni", 6.24, 1.281, 14.443], ["Si", 0.053, 0.38, 14.469], ["Ni", 2.175, 1.274, 14.483], ["Si", 5.19, 13.152, 14.759], ["Si", 6.307, 10.768, 14.973], ["Ni", 6.985, 8.466, 15.116], ["Ni", 2.905, 8.414, 15.166], ["Si", 9.111, 9.371, 15.269]], "upper_crystal": {"fills_the_heights_above_A": 15.228, "vectors_A": [[-8.2657, 0.0, 0.0], [-2.2569, -14.1438, 0.0], [1.3542, 2.9483, 0.8143]], "atoms_A": [["Ni", 2.543, 1.922, 18.619], ["Ni", 2.21, 1.288, 14.597], ["Ni", 0.172, 2.536, 13.466], ["Ni", 0.504, 3.17, 17.488], ["Si", 4.274, 1.962, 15.596], ["Si", 1.271, 1.121, 16.761], ["Si", -1.559, 2.496, 16.489], ["Si", 1.444, 3.336, 15.324]]}}, "notes_on_the_results": {"doubts": ["Fewer than two of the independent searches ended on a form that r²SCAN puts within 0.03 J/m² of this one, so a lower one may well exist.", "Atoms in the middle between the two boundaries lie up to 0.2 Å from the crystal's sites, so the junction is strained where it meets the perfect crystals, and a longer cell may give other values.", "In r²SCAN and PBEsol: a crystal's potential in the slab strays from its bulk's by over 0.15 eV somewhere, so the slab may be too short."]}, "run_times": ["r²SCAN relaxation of the bulk, in our DFT code (8 atoms): 39 s on 16 vCPUs (AMD EPYC).", "search for the boundary's low forms, on the learned potentials PET-MAD-XS and PET-MAD, 5 runs: 7,290 to 7,458 s each on 32 vCPUs (AMD EPYC, Intel Xeon).", "anneals by molecular dynamics, and relaxations with a learned potential, and not DFT, 3 runs (292 to 304 atoms): 607 to 754 s each on one shared H100.", "r²SCAN relaxation of a form of the boundary, in our DFT code, 21 runs (292 to 316 atoms): 11 to 27 s each on one H200.", "r²SCAN single points of the grains' perfect crystals, in our DFT code, 2 runs (8 atoms): 6 to 23 s each on one H200.", "r²SCAN single point of the bicrystal, in our DFT code, 2 runs (296 atoms): 58 to 61 s each on one H200.", "PBEsol relaxation of the bulk, in our DFT code (8 atoms): 23 s on 16 vCPUs (AMD EPYC).", "PBEsol single point of the bicrystal, in our DFT code (296 atoms): 31 s on one H200.", "PBEsol single points of the grains' perfect crystals, in our DFT code (8 atoms): 11 s on one H200.", "RPBE relaxation of the bulk, in our DFT code (8 atoms): 23 s on 16 vCPUs (AMD EPYC).", "RPBE single point of the bicrystal, in our DFT code (296 atoms): 36 s on one H200.", "RPBE single points of the grains' perfect crystals, in our DFT code (8 atoms): 11 s on one H200.", "r²SCAN transmission in our DFT code, 2 runs (446 atoms): 210 to 292 s each on one H200.", "PBEsol transmission in our DFT code (446 atoms): 220 s on one H200.", "LAK transmission in our DFT code (446 atoms): 298 s on one H200."]}